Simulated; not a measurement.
{"formula": "Cu2MgGeTe4", "space_group": "I-42m", "property": "point defect", "of": {"defect": "Cu on Mg's site"}, "method": {"name": "HSE06 supercell at one k-point, with the atoms held where r²SCAN+rVV10 left them after a search in PBEsol, and corrected for its size", "program": "VASP 6.6.1, with our DFT code for the band gap and the permittivities, our DFT code for the step to the valence-band top, and pydefect 0.10.1 for the correction", "known_error": "This sort of defect wasn't checked systematically, but donors' levels deeper than 0.1 eV were 0.3 eV from measured ones on average, and anion vacancies' 0.5 eV. Any check of this hybrid's levels against measurement, here or in the notes, used r²SCAN's step from the supercell's highest filled level to the valence-band top. None was repeated with the hybrid's own step, which is used here. That step is calculated in our DFT code, and is taken to be the same in VASP."}, "notes": ["Where Cu has a partly filled d or f shell, its levels are less sure, since its structures and spins come from semilocal functionals, and a hybrid too can misplace such a shell.", "Only the nearest neighbours are listed, so longer bonds may be left out.", "The remaining notes are on the crystal's structure and ground state.", "The ground state's two gaps alone don't show whether spin–orbit coupling has inverted the bands.", "r²SCAN+rVV10 puts Cu's and Ag's filled d levels too high, so such a compound's gap is typically 0.6 to 1.1 eV too narrow, and can close.", "With spin–orbit coupling a gap in r²SCAN+rVV10 is usually too narrow, unless the bands are inverted, so it needn't be nearer the real one than the gap without."], "caution": "Some of these results are doubtful; see the notes after them.", "values": {"host_band_gap_eV": 0.88, "stable_charges": [0, -1], "transition_levels": [{"charges": "0/-1", "above_valence_band_eV": null, "below_conduction_band_eV": null}]}, "structure": {"cell": {"a": 6.142, "c": 11.887}, "sites": [["Cu", "4d", 0, 0.5, 0.25], ["Mg", "2a", 0, 0, 0], ["Ge", "2b", 0, 0, 0.5], ["Te", "8i", 0.2379, 0.2379, 0.3636]], "relaxed_in": "r²SCAN+rVV10", "starting_structure": "a calculated one from the Alexandria database"}, "ground_state": {"method": "r²SCAN+rVV10", "program": "our DFT code", "energy_above_hull_meV_per_atom": 31, "magnetic_order": "none"}, "notes_on_the_results": {"notes": ["Charges from +1 to −3 were calculated, in a supercell of 48 atoms whose images lie 11.4 Å apart. There, at one mean-value k-point, away from Γ, VASP relaxed 15 defect structures with PBEsol, and then, with r²SCAN+rVV10, the best at each charge that the defect held. A relaxation stops, often at its first step in the second functional, once it is predicted to gain under 4 meV more in the first or 8 meV in the second, and that gain is counted. One that runs out of steps may have up to 50 meV left. The size correction (after Kumagai and Oba) uses a static permittivity of 11.1 to 12.3 by axis, from our DFT code's perturbation theory with r²SCAN. That functional gives this crystal a direct gap of only 0.43 eV, so the permittivity is a rough one, from a coarse k-mesh that avoids the points of high symmetry.", "VASP then ran HSE06 on two of the defect's structures and on the perfect cell, with the atoms held. Those are the states that were stable in r²SCAN or might become so, with any other spin that lay lowest in PBEsol but that neither of the two could hold, and the hybrid hasn't tested any other charge. The valence-band top is the perfect cell's highest level, moved by HSE06's own step from its k-point to the true top, and the gap of 0.9 eV is HSE06's by our DFT code. These values leave out spin–orbit coupling, which narrows the ground state's gap by 0.15 eV. The step from the perfect cell's highest filled level to the valence-band top is 0.20 eV, by two HSE06 runs in our DFT code on r²SCAN+rVV10's structures: the perfect supercell at its one k-point, and the crystal's own cell on a k-mesh. Having only one k-point shifts that level, usually downwards through the exact exchange, and counting the step from it cancels that error.", "A carrier is widely spread in the hybrid. In so small a cell its exchange with itself and the size correction then make its level too deep, so that isn't settled. In our tests such acceptors came out 0.15 to 0.35 eV deeper than measured.", "As the Fermi level rises through the gap, the defect's charge goes from 0 to −1. (0/−1) isn't settled, and came out 0.12 eV above the valence-band top and 0.76 eV below the conduction-band bottom. No positive state was found to be stable in the gap.", "Counting from the valence-band top, the study from r²SCAN+rVV10's energies, in the same gap, has (0/−1) shallow, about 0.046 eV from the valence-band top by a hydrogen-like model.", "At a charge of −1, it has 4 Te at 2.60 Å, where Mg had 4 Te at 2.79 Å. At a charge of 0, with one unpaired electron, it has 4 Te at 2.57 Å, where Mg had 4 Te at 2.79 Å.", "At a charge of 0 a carrier has a wide orbital, which in so small a cell gains up to 0.10 eV too much by exchange with itself, so it may be bound that much less."]}, "run_times": {"this_property": ["Our DFT code, r²SCAN single point, 2 runs (8 atoms): 12 s (75 k-points) and 17 s (200 k-points) on 4 vCPUs (Intel Xeon 6975P-C).", "Our DFT code, r²SCAN single point with band energies, 3 runs (8 atoms): from 18 s (75 k-points, bands at 4 k-points) to 72 s (5×5×5 k-mesh, bands at 70 k-points) on 4 vCPUs, summing to 1.9 min.", "Our DFT code, HSE06 single point with band energies (8 atoms, 75 k-points, bands at 2 k-points): 58 s on 16 vCPUs (AMD EPYC).", "Our DFT code, HSE06 single point (8 atoms, 75 k-points): 30 s on 16 vCPUs (AMD EPYC).", "Our DFT code, r²SCAN DFPT permittivity and Born charges with their ground state (8 atoms, 32 k-points): 7.1 min on 4 vCPUs (Intel Xeon 6975P-C).", "Our DFT code, r²SCAN DFPT Γ-point phonons with their ground state (8 atoms, 32 k-points): 16 min on 4 vCPUs (AMD EPYC 9R45).", "pydefect, finite-size charge corrections, 15 runs: 2 to 3 s each on 4 vCPUs (AMD EPYC), summing to 33 s.", "Our DFT code, HSE06 single point of the perfect supercell for the step to the valence-band top (48 atoms, 1 k-point): 77 s on 16 vCPUs (Intel Xeon).", "Our DFT code, HSE06 single point with band edges for the step to the valence-band top (8 atoms, 125 k-points): 2.6 min on 16 vCPUs (Intel Xeon).", "Its runs, timed or not, include those on the perfect crystal, and the semilocal search for the defect's structures."]}}